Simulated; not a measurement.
{"formula": "Zn5Ga3", "space_group": "I-4m2", "property": "relaxed structure and formation energy", "method": {"name": "r²SCAN", "program": "dft", "known_error": "On alloys and other crystals with few anions or none in our tests, it missed measured formation enthalpies by 0.05 eV per atom and volumes by 1.5% on average. Its competing phases and elements may have used any of our builds. Put on one zero, their energies agreed within 0.13 meV per atom in nine of ten, but about one magnetic run in fifty ended in another state."}, "notes": ["A learned potential took the relaxation's first steps, and DFT finished it. No distortion of lower symmetry was looked for, except any that an order of spins or orbitals brings, so the crystal may be unstable against one.", "The hull is built from a list of measured and predicted phases of these elements, in the same method. Most of those were relaxed by a learned potential and then loosely by DFT, which in a few left the potential's cell as it was.", "The states at the Fermi level are averaged over about 0.1 eV.", "A label such as Zn1 counts that element's sites, in the structure's order.", "The formation energy is relative to hcp Zn and α-Ga."], "values": {"formation_energy_eV_per_atom": 0.083, "energy_above_hull_meV_per_atom": 83, "cohesive_energy_eV_per_atom": 1.9, "band_gap_eV": 0.0, "states_at_fermi_level_per_eV_per_atom": 0.27, "unenhanced_sommerfeld_coefficient_mJ_per_K2_per_mol_of_atoms": 0.64, "density_g_per_cm3": 7.21, "volume_Å3_per_atom": 15.43, "magnetic_order": "none", "dimensions_of_bonding": 3, "is_polar": false, "nearest_neighbours_Å": {"Zn–Ga": 2.75, "Zn–Zn": 2.76}, "neighbours": {"Zn1": "8 Ga (4 at 2.79 and 4 at 2.84 Å) and 4 Zn at 2.83 Å [cuboctahedron]", "Zn2": "4 Ga (2 at 2.75 and 2 at 2.76 Å) and 8 Zn (2 at 2.76, 2 at 2.77 and 4 at 2.79 Å) [cuboctahedron]", "Zn3": "6 Zn (2 at 2.76, 2 at 2.77 and 2 at 2.83 Å) and 6 Ga (4 at 2.79 and 2 at 2.83 Å) [cuboctahedron]", "Ga1": "8 Zn (4 at 2.79 and 4 at 2.83 Å) and 4 Ga at 2.84 Å [cuboctahedron]", "Ga2": "10 Zn at 2.75 to 2.84 Å and 2 Ga at 2.84 Å [cuboctahedron]"}, "lowest_mixture_of_other_formulas": [{"formula": "Zn", "share_of_atoms": 0.625}, {"formula": "Ga", "share_of_atoms": 0.375}], "energy_above_that_mixture_meV_per_atom": 83}, "structure": {"cell": {"a": 3.944, "c": 15.873}, "sites": [["Zn", "2a", 0, 0, 0], ["Zn", "4e", 0, 0, 0.2504], ["Zn", "4f", 0, 0.5, 0.1283], ["Ga", "2b", 0, 0, 0.5], ["Ga", "4f", 0, 0.5, 0.6288]], "relaxed_in": "r²SCAN", "before_relaxation": {"source": "a calculated one from the Alexandria database", "space_group": "I-4m2", "cell": {"a": 4.022, "c": 16.107}, "sites": [["Zn", "2a", 0, 0, 0], ["Zn", "4e", 0, 0, 0.2509], ["Zn", "4f", 0, 0.5, 0.1295], ["Ga", "2b", 0, 0, 0.5], ["Ga", "4f", 0, 0.5, 0.6292]]}}, "notes_on_the_results": {"notes": ["Another structure of this formula, one from Alexandria in space group P4/mmm, is level with the crystal, and has nearly the same volume.", "No lower state came from starting with parallel spins."]}, "run_times": {"relaxation_and_ground_state": ["The learned potential PET-MAD, first guess at the structure, which DFT may not use (8 atoms): 12 s on 4 vCPUs (Intel Xeon).", "r²SCAN single point, 5 runs (8 atoms): from 4 s (243 k-points, light settings) to 17 s (800 k-points) on 4 vCPUs, summing to 43 s.", "r²SCAN relaxation (8 atoms, 400 k-points, 6 steps): 21 s on 4 vCPUs (Intel Xeon).", "r²SCAN relaxation (8 atoms, 800 k-points, 5 steps): 13 s on 16 vCPUs (Intel Xeon).", "r²SCAN single point with band energies (8 atoms, 400 k-points, bands at 172 k-points): 22 s on 4 vCPUs (Intel Xeon).", "Together these used 10 vCPU-minutes."]}}